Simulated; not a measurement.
{"material": "amorphous SiO₂/largely crystalline HfO₂ with an oxide layer of 75% Al and 25% V", "family": "dipole layers between amorphous silica and largely crystalline hafnia", "design": {"dopant": "V", "codopant": "Al", "share": 75}, "added_cations_1e14_per_cm2": {"Al": 5.44, "V": 1.81}, "method": "Learned potentials made this structure. NEP89 quenched the two films, and PET-MAD relaxed them, and then, with every mass set to 25 u, melted the middle of the stack at 5000 K, held it at 3200 K for 4.5 ps, cooled it to 1400 K in 9 ps and then to 100 K, and relaxed it. r²SCAN at 500 eV (PAW, Γ point, dipole correction) then relaxed it for up to 12 steps, towards 0.12 eV/Å. Atoms tagged 0 stayed where the potentials put them, and those tagged 2 moved as one body. The undoped stacks' and crystalline oxides' values were calculated beforehand in the DFT code, with the same PAW files. A threshold shift is the vacuum step of a blank, which is the same stack with a layer of HfO₂, less this stack's.", "check_against_measurements": "This method missed its check: for six elements, differences between mean shifts were 0.32 V off, where 0.25 was allowed and predicting no change gives 0.44. That supports a large change's direction, and not its size. The other quantities are unchecked. Measured with Al alone, in other stacks: +40 mV for each 10¹⁴/cm² (Suarez-Segovia et al., IEEE Electron Device Letters), and +0.12 V for 0.56 nm of its oxide (Zheng et al., IEEE Transactions on Electron Devices, 2022). No measured shift was compared for V.", "limits": "There is no silicon channel, gate metal or fixed charge, and the layer was put at the interface by hand. The potentials have no explicit long-range electrostatics. PET-MAD's energies favour large dipoles more than r²SCAN's do, so it probably exaggerates differences between layers. The slab's free faces can set its gap. The melt's height is fixed by an assumed volume for each oxide, which the added thickness mostly repeats.", "note": "This is one small glass. Its step scatters from glass to glass by 0.6 to 1.2 V, depending on the layer, so only the mean of many is a prediction. A state's shares are as the DFT code divides it among the atoms, and another division would give other shares.", "zero_of_the_shifts": "The blank only adds HfO₂ to HfO₂, which should shift nothing, yet its vacuum step lies 0.26 ± 0.05 V from that of the stack with no layer, for an unknown cause. So the zero of these shifts is unsure by about that much, and those from the blank were mostly more negative than the measured ones.", "threshold_shift_of_all_cells_V": {"mean": 0.284, "standard_error": 0.077, "cells": 127, "mean_from_the_stack_with_no_layer": 0.555}, "r2SCAN": {"vacuum_step_hafnia_less_silica_eV": -2.524, "slab_gap_eV": 1.887, "highest_filled_state_shares": {"O": 0.96, "Si": 0.03, "Hf": 0.0, "Al": 0.01, "V": 0.0}, "lowest_empty_state_shares": {"O": 0.27, "Si": 0.01, "Hf": 0.01, "Al": 0.0, "V": 0.71}, "threshold_shift_V": 1.354, "largest_force_left_eV_per_angstrom": 0.09, "dopants": {"Al": {"effective_coordination_number": 4.18, "oxygen_bond_angstrom": 1.787, "share_of_its_oxygens_on_Si": 0.28, "share_of_its_oxygens_on_Hf": 0.56}, "V": {"effective_coordination_number": 3.66, "oxygen_bond_angstrom": 1.741, "share_of_its_oxygens_on_Si": 0.12, "share_of_its_oxygens_on_Hf": 0.5}}, "Si_O_Si_bridges": 45, "oxygens_on_one_Si": 6, "O_O_bonds": 0}, "structure_from_the_learned_potentials": {"cell_angstrom": [10.5, 10.5, 29.0], "elements": "O O O O O Si Si O O O O O O O Si O O Si O O O Si Si Si Si O O Si O O O Si O Si O O O O O O O Si O O O Si O Si O O Si Si O O Si O Si O O Si Si O O O Si O Si O O Si O Si Hf Hf Hf Hf Hf O O O O Hf O O Hf O Hf Hf Hf O O O O Hf O Hf O O O O O O O O O O O O O O O Hf Hf O Hf O Hf O O O Hf O Hf O O O O Hf O Hf O Hf Hf Hf O O O O O O O O O Hf O O O Al Al O O O V O Al Al Al O O O O V Al O O O", "tags": "1110111100111110000111101000101100000110110110000100000100101100011000012121212121222121221112221112222122112112122122121111221111112122122122111111111111111111111111", "positions_angstrom": [[3.039, 8.301, 13.369], [2.563, 7.668, 10.67], [2.085, 4.635, 10.166], [6.349, 4.383, 5.867], [6.938, 9.139, 9.166], [2.16, 7.485, 12.272], [1.811, 4.59, 11.767], [2.325, 5.9, 12.524], [3.03, 7.819, 6.219], [0.044, 4.913, 8.597], [8.38, 0.761, 10.634], [8.09, 3.4, 12.363], [0.418, 1.467, 11.716], [6.035, 4.736, 11.348], [1.704, 0.47, 11.961], [4.617, 9.996, 6.388], [5.6, 1.878, 5.873], [1.66, 4.864, 8.654], [2.139, 3.711, 7.621], [9.287, 5.243, 14.056], [6.834, 9.65, 11.714], [6.633, 3.264, 11.593], [2.459, 8.883, 9.6], [7.954, 4.515, 6.131], [6.867, 6.092, 11.116], [3.749, 8.804, 8.568], [10.024, 2.492, 7.553], [2.183, 3.877, 6.0], [6.63, 2.675, 10.062], [4.959, 3.397, 7.946], [0.141, 0.551, 9.472], [9.161, 4.688, 12.484], [3.728, 3.622, 5.571], [8.817, 10.15, 6.267], [9.662, 0.844, 5.536], [1.021, 2.878, 5.405], [1.15, 9.013, 8.566], [5.442, 2.481, 12.414], [6.628, 6.553, 9.565], [2.187, 6.271, 8.058], [0.588, 7.814, 12.444], [3.925, 2.33, 11.827], [5.723, 0.973, 8.346], [9.244, 8.901, 10.204], [2.208, 10.116, 10.671], [6.803, 7.678, 8.418], [1.872, 5.429, 5.592], [10.202, 9.527, 9.05], [5.679, 7.827, 7.249], [3.141, 1.051, 12.474], [5.149, 3.364, 6.319], [10.038, 2.383, 5.925], [9.385, 9.998, 7.768], [8.171, 4.303, 7.747], [5.798, 0.552, 6.764], [4.085, 2.193, 10.194], [9.48, 3.697, 8.495], [8.848, 3.365, 5.385], [9.469, 2.991, 9.954], [4.233, 8.568, 7.054], [7.779, 9.741, 10.441], [8.464, 5.774, 11.474], [7.244, 10.468, 6.384], [8.555, 5.945, 5.615], [9.135, 7.288, 6.334], [2.859, 3.466, 12.252], [5.335, 2.334, 9.144], [8.223, 7.359, 7.693], [0.26, 7.228, 6.512], [1.817, 6.752, 6.547], [8.934, 8.699, 5.532], [9.824, 1.484, 10.462], [0.948, 1.377, 23.179], [5.32, 8.376, 19.468], [3.542, 3.127, 22.094], [0.116, 8.442, 19.571], [8.791, 6.627, 22.071], [4.156, 4.49, 17.89], [2.426, 4.876, 21.798], [6.29, 3.019, 19.706], [7.671, 4.878, 21.786], [2.656, 3.233, 18.351], [4.913, 3.131, 23.567], [7.355, 10.121, 23.604], [6.207, 1.375, 23.19], [6.337, 6.61, 19.625], [3.543, 6.629, 22.091], [5.663, 9.423, 16.041], [8.789, 10.127, 22.07], [2.1, 3.124, 23.615], [3.717, 1.37, 17.988], [1.13, 3.152, 19.817], [9.656, 8.568, 17.812], [6.208, 4.877, 23.187], [10.158, 3.126, 23.546], [0.952, 4.874, 23.181], [7.663, 9.931, 16.151], [6.429, 10.082, 19.727], [10.226, 1.396, 15.099], [4.952, 1.383, 21.608], [4.953, 8.377, 21.607], [7.356, 6.627, 23.602], [2.098, 6.627, 23.608], [1.086, 1.975, 17.571], [7.672, 8.376, 21.783], [10.2, 1.38, 21.589], [3.796, 3.061, 20.005], [6.42, 8.27, 14.679], [10.2, 8.381, 21.591], [6.837, 8.346, 17.906], [3.818, 6.698, 19.782], [6.209, 8.374, 23.186], [7.939, 10.12, 18.221], [7.356, 3.128, 23.604], [0.952, 8.378, 23.178], [0.568, 6.597, 15.892], [3.541, 10.13, 22.09], [4.912, 10.13, 23.562], [9.217, 1.303, 17.918], [2.097, 10.127, 23.611], [2.75, 10.089, 17.944], [9.07, 6.694, 19.857], [5.309, 4.814, 19.435], [6.602, 1.239, 17.912], [10.159, 6.628, 23.545], [4.912, 6.628, 23.567], [9.072, 3.18, 19.776], [5.177, 1.284, 19.491], [0.324, 3.983, 15.83], [7.912, 6.553, 18.149], [3.831, 10.033, 19.892], [0.031, 4.926, 19.503], [8.789, 3.128, 22.071], [0.045, 1.464, 19.456], [2.424, 1.379, 21.796], [10.2, 4.875, 21.593], [9.179, 10.113, 19.929], [2.427, 8.38, 21.797], [4.95, 4.882, 21.608], [1.059, 6.655, 20.062], [10.156, 10.133, 23.544], [7.671, 1.376, 21.792], [4.392, 8.898, 17.629], [7.73, 2.955, 18.198], [8.496, 3.079, 16.315], [1.19, 10.255, 19.294], [9.519, 5.212, 17.739], [10.32, 8.932, 13.478], [8.328, 8.451, 15.252], [6.904, 4.806, 18.002], [1.232, 10.188, 13.357], [4.267, 10.271, 15.045], [9.861, 5.456, 15.756], [8.569, 8.636, 13.448], [2.35, 6.561, 18.85], [6.882, 8.457, 12.942], [2.727, 9.662, 14.423], [1.954, 9.527, 16.094], [0.212, 4.359, 12.073], [1.711, 8.035, 18.072], [10.101, 8.875, 15.229], [10.106, 2.361, 16.326], [0.604, 8.345, 16.546], [8.409, 6.802, 16.103], [1.687, 5.059, 18.243], [6.276, 7.087, 12.177]]}, "structure_after_r2SCAN": {"cell_angstrom": [10.5, 10.5, 29.0], "elements": "O O O O O Si Si O O O O O O O Si O O Si O O O Si Si Si Si O O Si O O O Si O Si O O O O O O O Si O O O Si O Si O O Si Si O O Si O Si O O Si Si O O O Si O Si O O Si O Si Hf Hf Hf Hf Hf O O O O Hf O O Hf O Hf Hf Hf O O O O Hf O Hf O O O O O O O O O O O O O O O Hf Hf O Hf O Hf O O O Hf O Hf O O O O Hf O Hf O Hf Hf Hf O O O O O O O O O Hf O O O Al Al O O O V O Al Al Al O O O O V Al O O O", "tags": "1110111100111110000111101000101100000110110110000100000100101100011000012121212121222121221112221112222122112112122122121111221111112122122122111111111111111111111111", "positions_angstrom": [[3.064, 8.282, 13.266], [2.586, 7.656, 10.62], [2.128, 4.603, 10.148], [6.349, 4.383, 5.867], [6.947, 9.132, 9.163], [2.199, 7.419, 12.202], [1.849, 4.55, 11.739], [2.414, 5.846, 12.489], [3.03, 7.819, 6.219], [0.044, 4.913, 8.597], [8.404, 0.776, 10.657], [8.104, 3.37, 12.318], [0.486, 1.545, 11.64], [6.018, 4.701, 11.352], [1.719, 0.485, 11.839], [4.617, 9.996, 6.388], [5.6, 1.878, 5.873], [1.66, 4.864, 8.654], [2.139, 3.711, 7.621], [9.271, 5.269, 13.881], [6.752, 9.729, 11.648], [6.632, 3.234, 11.58], [2.468, 8.875, 9.567], [7.954, 4.515, 6.131], [6.852, 6.038, 11.022], [3.749, 8.804, 8.568], [10.024, 2.492, 7.553], [2.183, 3.877, 6.0], [6.63, 2.661, 10.051], [4.959, 3.397, 7.946], [0.146, 0.552, 9.465], [9.174, 4.658, 12.335], [3.728, 3.622, 5.571], [8.817, 10.15, 6.267], [9.662, 0.844, 5.536], [1.021, 2.878, 5.405], [1.15, 9.013, 8.566], [5.46, 2.441, 12.424], [6.582, 6.493, 9.487], [2.187, 6.271, 8.058], [0.611, 7.665, 12.341], [3.946, 2.288, 11.831], [5.723, 0.973, 8.346], [9.244, 8.928, 10.227], [2.276, 10.155, 10.575], [6.803, 7.678, 8.418], [1.872, 5.429, 5.592], [10.202, 9.527, 9.05], [5.679, 7.827, 7.249], [3.153, 0.993, 12.471], [5.149, 3.364, 6.319], [10.038, 2.383, 5.925], [9.385, 9.998, 7.768], [8.171, 4.303, 7.747], [5.798, 0.552, 6.764], [4.094, 2.172, 10.202], [9.48, 3.697, 8.495], [8.848, 3.365, 5.385], [9.451, 3.0, 9.951], [4.233, 8.568, 7.054], [7.771, 9.776, 10.422], [8.458, 5.707, 11.312], [7.244, 10.468, 6.384], [8.555, 5.945, 5.615], [9.135, 7.288, 6.334], [2.858, 3.4, 12.256], [5.329, 2.331, 9.133], [8.223, 7.359, 7.693], [0.26, 7.228, 6.512], [1.817, 6.752, 6.547], [8.934, 8.699, 5.532], [9.838, 1.503, 10.442], [1.008, 1.392, 22.838], [5.38, 8.398, 19.146], [3.602, 3.142, 21.753], [0.202, 8.457, 19.251], [8.85, 6.642, 21.73], [4.2, 4.516, 17.548], [2.486, 4.891, 21.457], [6.356, 3.022, 19.37], [7.731, 4.893, 21.445], [2.714, 3.252, 17.994], [4.973, 3.146, 23.226], [7.415, 10.137, 23.263], [6.267, 1.391, 22.849], [6.385, 6.618, 19.306], [3.603, 6.644, 21.75], [5.729, 9.534, 15.811], [8.848, 10.142, 21.729], [2.159, 3.14, 23.274], [3.787, 1.398, 17.66], [1.204, 3.159, 19.481], [9.728, 8.6, 17.518], [6.267, 4.892, 22.846], [10.217, 3.142, 23.205], [1.012, 4.89, 22.84], [7.763, 9.964, 15.873], [6.493, 10.11, 19.414], [10.313, 1.415, 14.753], [5.012, 1.398, 21.268], [5.013, 8.392, 21.266], [7.416, 6.642, 23.261], [2.158, 6.643, 23.267], [1.146, 1.975, 17.231], [7.732, 8.392, 21.442], [10.259, 1.396, 21.248], [3.858, 3.097, 19.659], [6.425, 8.295, 14.513], [10.26, 8.396, 21.25], [6.898, 8.373, 17.616], [3.872, 6.708, 19.455], [6.269, 8.39, 22.845], [8.021, 10.133, 17.92], [7.415, 3.143, 23.263], [1.011, 8.393, 22.837], [0.628, 6.611, 15.632], [3.6, 10.145, 21.749], [4.971, 10.145, 23.221], [9.277, 1.323, 17.596], [2.157, 10.143, 23.27], [2.805, 10.131, 17.618], [9.133, 6.708, 19.529], [5.354, 4.819, 19.088], [6.648, 1.24, 17.564], [10.218, 6.643, 23.204], [4.972, 6.644, 23.226], [9.13, 3.187, 19.448], [5.241, 1.304, 19.155], [0.403, 3.996, 15.542], [7.944, 6.55, 17.849], [3.892, 10.058, 19.568], [0.1, 4.932, 19.182], [8.849, 3.143, 21.73], [0.112, 1.481, 19.122], [2.484, 1.395, 21.455], [10.26, 4.891, 21.252], [9.258, 10.131, 19.611], [2.487, 8.396, 21.456], [5.01, 4.897, 21.267], [1.13, 6.665, 19.74], [10.216, 10.148, 23.203], [7.731, 1.392, 21.452], [4.444, 8.92, 17.333], [7.787, 2.967, 17.854], [8.559, 3.057, 15.973], [1.261, 10.28, 18.976], [9.536, 5.169, 17.446], [10.321, 8.863, 13.238], [8.36, 8.45, 15.014], [6.94, 4.806, 17.676], [1.2, 10.116, 13.141], [4.285, 10.345, 14.859], [9.925, 5.466, 15.515], [8.568, 8.595, 13.21], [2.409, 6.57, 18.517], [6.857, 8.464, 12.783], [2.768, 9.73, 14.18], [1.962, 9.584, 15.821], [0.24, 4.345, 12.007], [1.779, 8.051, 17.76], [10.118, 8.867, 14.976], [10.178, 2.371, 15.988], [0.656, 8.363, 16.257], [8.456, 6.817, 15.856], [1.732, 5.076, 17.919], [6.284, 7.081, 12.044]]}, "run_times": ["melt and quench of 2 cells with the learned potential PET-MAD, 64 runs (166 atoms): 2,394 to 5,449 s each on 4 vCPUs (AMD EPYC, Intel Xeon).", "r²SCAN relaxation, 128 runs (166 atoms): 111 to 646 s each on 16 vCPUs (AMD EPYC, Intel Xeon).", "HSE06 single point, 4 runs (166 atoms): 408 to 1,117 s each on 16 vCPUs (AMD EPYC, Intel Xeon)."]}